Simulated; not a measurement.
{"formula": "KGa3", "space_group": "I-4m2", "property": "dielectric response", "method": {"name": "r²SCAN perturbation theory, at 0 K", "program": "dft", "known_error": "In our tests against measurements, in r²SCAN, electronic permittivities of main-group and closed-shell compounds were typically 4% too high (65 crystals), and static ones from 20 to 40 were 16% off (20, mostly measured at room temperature)."}, "notes": ["In our tests on crystals that have gaps under 1.5 eV and no Pb or Bi, the electronic permittivity was up to 40% off.", "The indices and the reflectance, at normal incidence, hold well below the gap and above the vibrations, and the polarisability is by Clausius and Mossotti's relation. A single permittivity is a mean over directions, and the single index and the reflectance follow from the mean electronic permittivity. The principal indices are listed lowest first, and the birefringence is their spread.", "Tensors have x along a and y in the plane of a and b, and a Born tensor is that of the atom at its site's listed position, with a row for each direction of the field. An element's sites are numbered in the structure's order.", "The listed frequencies are harmonic, at Γ and transverse, with each degenerate set given once. Stability away from Γ wasn't calculated.", "The static permittivity is for a cell that keeps its shape, so it leaves out any part from a piezoelectric strain."], "caution": "Some of these results are doubtful; see the notes after them.", "values": {"static_permittivity": 29.8, "electronic_permittivity": 25.8, "ionic_permittivity": 3.95, "refractive_index": 5.08, "principal_refractive_indices": [4.549, 5.331, 5.331], "birefringence": 0.782, "reflectance_below_the_gap": 0.451, "electronic_polarisability_Å3_per_formula_unit": 20.3, "static_permittivity_tensor": [[32.9, 0, 0], [0, 32.9, 0], [0, 0, 23.6]], "electronic_permittivity_tensor": [[28.4, 0, 0], [0, 28.4, 0], [0, 0, 20.7]], "born_charges_e": [{"site": "K1", "mean": 1.06, "tensor": [[1.0, 0, 0], [0, 1.0, 0], [0, 0, 1.19]]}, {"site": "K2", "mean": 1.36, "tensor": [[1.55, 0, 0], [0, 1.37, 0], [0, 0, 1.16]]}, {"site": "Ga1", "mean": 0.1, "tensor": [[0.21, 0, 0], [0, 0.21, 0], [0, 0, -0.12]]}, {"site": "Ga2", "mean": 0.01, "tensor": [[1.26, 0, 0.23], [0, -0.43, 0], [-0.64, 0, -0.8]]}, {"site": "Ga3", "mean": -0.98, "tensor": [[-0.78, 0, -0.93], [0, -2.11, 0], [-1.55, 0, -0.04]]}], "infrared_active_frequencies_cm-1": [64, 71, 82, 84, 88, 99, 122, 131, 149, 162, 180, 182, 202, 225, 284], "permittivity_that_each_adds": [0.4, 0.13, 0.02, 0.67, 0.36, 0.96, 0.03, 0.03, 0.85, 0.14, 0.02, 0.22, 0.04, 0.0, 0.08], "other_optical_frequencies_cm-1": [85, 88, 96, 104, 118, 143, 162, 239, 267], "highest_polar_longitudinal_frequency_cm-1": 285}, "structure": {"cell": {"a": 6.232, "c": 14.716}, "sites": [["K", "2a", 0, 0, 0], ["K", "4f", 0, 0.5, 0.1264], ["Ga", "2b", 0, 0, 0.5], ["Ga", "8i", 0.2058, 0, 0.2219], ["Ga", "8i", 0.3061, 0, 0.3923]], "relaxed_in": "r²SCAN", "starting_structure": "a measured one from the Crystallography Open Database"}, "ground_state": {"method": "r²SCAN", "program": "dft", "energy_above_hull_meV_per_atom": 0, "magnetic_order": "none"}, "notes_on_the_results": {"notes": ["The k-mesh may be coarse for the vibrations. It wasn't refined further, since a small error in their forces would change the static permittivity by under 4%.", "The least direct gap is only 0.53 eV in r²SCAN, whose gaps are usually too narrow, so the electronic permittivity and the figures that grow with it may be too large. In our tests r²SCAN's ε∞ was 7% above measurement in GaAs, but 29% in Cu₂O, whose band edge has d states.", "Of the 3.95 that the ions add to the mean permittivity, 0.96 comes from the vibration at 99 cm⁻¹ (kinetic energy 62% Ga and 38% K), 0.85 from that at 149 cm⁻¹ (94% Ga) and 0.67 from that at 84 cm⁻¹ (89% K and 11% Ga). The lowest vibration that adds 0.1 or more is at 64 cm⁻¹ (56% K and 44% Ga), and adds 0.40. The polar vibrations' mean frequency, weighted by what each adds and taken over inverse squares, is 97 cm⁻¹.", "The lowest optical vibration's kinetic energy is 56% K and 44% Ga, and the highest one's 100% Ga.", "The remaining notes are on the crystal's structure and ground state.", "In r²SCAN, a gap as narrow as this crystal's is often half the real one, or less."]}, "run_times": {"this_property": ["r²SCAN DFPT Γ-point phonons, permittivity and Born charges with their ground state (12 atoms, 147 k-points, 1,176-point k-mesh for the density and further k-points of its own for the field's response): 2.6 min on 16 vCPUs (AMD EPYC)."]}}